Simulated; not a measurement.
{"formula": "Hf3O3N2", "space_group": "Cm", "property": "piezoelectric response", "method": {"name": "r²SCAN, from the Berry phases and stresses of strained cells, the Born charges and the vibrations at Γ, at 0 K", "program": "dft", "known_error": "In our tests of r²SCAN on three crystals like wurtzite, d₃₃ was 2 to 20% from the measured one, and a soft crystal's coefficients, or those whose electrons' and atoms' parts largely cancel, can be much further off."}, "notes": ["The coefficients are the independent ones of one domain, in Voigt's notation, with x along a and y in the plane of a and b. e is for a held strain, and d for a free crystal. Both change sign in the inverted crystal.", "The values leave out spin–orbit coupling.", "The remaining notes are on the crystal's structure and ground state.", "The gap in r²SCAN is typically 20 to 30% too narrow, by our tests."], "caution": "The crystal's structure or ground state is in some doubt; see the notes after the results.", "structure": {"cell": {"a": 10.568, "b": 3.988, "c": 10.609, "beta": 90.64}, "sites": [["Hf", "2a", 0, 0, 0], ["Hf", "2a", 0.0063, 0, 0.3844], ["Hf", "2a", 0.055, 0, 0.6908], ["Hf", "2a", 0.6798, 0, 0.1912], ["Hf", "2a", 0.7188, 0, 0.4992], ["Hf", "2a", 0.7263, 0, 0.8844], ["O", "2a", 0.1095, 0, 0.1823], ["O", "2a", 0.5532, 0, 0.0202], ["O", "2a", 0.6149, 0, 0.6883], ["O", "2a", 0.8179, 0, 0.3276], ["O", "2a", 0.9054, 0, 0.8198], ["O", "2a", 0.9073, 0, 0.5551], ["N", "2a", 0.1588, 0, 0.8652], ["N", "2a", 0.1623, 0, 0.5205], ["N", "2a", 0.5637, 0, 0.3606], ["N", "2a", 0.8168, 0, 0.0552]], "relaxed_in": "r²SCAN", "starting_structure": "a calculated one from the Alexandria database"}, "values": {"largest_longitudinal_e_C_per_m2": 0.66, "largest_longitudinal_d_pC_per_N": 2.5, "largest_shear_d_pC_per_N": 3.1, "size_of_hydrostatic_d_pC_per_N": 1.6, "largest_longitudinal_g_mV_m_per_N": 14.2, "largest_thickness_coupling_k2_percent": 0.8, "largest_shear_thickness_coupling_k2_percent": 0.5, "largest_clamped_film_e31f_C_per_m2": 0.31, "largest_harvesting_figure_GPa": 0.56, "e_C_per_m2": {"e11": 0.03, "e12": 0.13, "e13": 0.19, "e15": 0.04, "e24": 0.13, "e26": 0.07, "e31": 0.1, "e32": 0.18, "e33": 0.53, "e35": 0.23}, "d_pC_per_N": {"d11": -0.2, "d12": 0.3, "d13": 0.6, "d15": 0.5, "d24": 1.2, "d26": 1.7, "d31": -0.3, "d32": 0.0, "d33": 1.8, "d35": 2.8}, "elastic_constants_GPa": {"C11": 338, "C12": 156, "C13": 98.7, "C22": 329, "C23": 132, "C33": 320, "C44": 105, "C55": 89.1, "C66": 39.7, "C15": 4.6, "C25": -1.6, "C35": -6.7, "C46": -0.4}}, "ground_state": {"method": "r²SCAN", "program": "dft", "energy_above_hull_meV_per_atom": 58, "magnetic_order": "none"}, "notes_on_the_results": {"notes": ["The longitudinal e is largest in size along (x, y, z) = (0.36, 0.00, 0.93), at +0.66 C/m². Of that, −0.16 comes from the electrons with the atoms held, and +0.82 from the atoms' shifts.", "A plate's most nearly longitudinal thickness vibration has a coupling k² of up to 0.8%, with the plate's normal along (x, y, z) = (0.44, 0.00, 0.90). Along it, the static permittivity with the cell held is 19.8, and the stiffness against stretching is 300 GPa. A shear thickness vibration's k² is up to 0.5%, with the normal along (x, y, z) = (0.85, 0.00, 0.53). Its motion is along (x, y, z) = (−0.46, 0.00, 0.89), with an e of 0.26 C/m² in size and a stiffness at zero field of 104 GPa. The static permittivity along that normal is 15.4.", "In a film that its substrate holds in the plane, the transverse coefficient e₃₁,f, which is the charge on its faces for a stretch in the plane, is up to 0.31 C/m² in size, with the film's normal along (x, y, z) = (−0.58, 0.00, 0.81). With that normal, e₃₁,f is +0.31 C/m² for a stretch along (x, y, z) = (0.81, 0.00, 0.58), against +0.06 for one across that. Of the +0.31, −0.18 comes from the electrons with the atoms held, and +0.49 from the atoms' shifts. The harvesting figure e₃₁,f²/ε is up to 0.56 GPa, with the normal along (x, y, z) = (−0.61, 0.00, 0.79), where the film's relative permittivity is 19.3.", "In size, the largest longitudinal d is 2.5 pC/N, along (x, y, z) = (0.39, 0.00, 0.92). The largest voltage coefficient g of a plate with electrodes on its faces, which is d over the free crystal's permittivity, both along its normal, is 14.2 mV m/N, along (x, y, z) = (0.47, 0.00, 0.88). The largest shear coefficient of any cut is 3.1 pC/N in size, with the field along (x, y, z) = (−0.20, 0.00, 0.98), and the shear in a plane that contains the field. The hydrostatic coefficient, which is the polarisation that an equal pressure on all sides gives, is 1.6 pC/N in size.", "The remaining notes are on the crystal's structure and ground state.", "The crystal lies 58 meV per atom above another structure of this formula, one from our own calculations in space group Cmc2_1."]}, "run_times": {"this_property": ["r²SCAN DFPT Γ-point phonons, permittivity and Born charges with their ground state (16 atoms, 48 k-points, further k-points of its own for the field's response): 94 s on 16 vCPUs (Intel Xeon).", "r²SCAN single point with Berry-phase polarisation, 5 runs (16 atoms, 147 k-points): 69 s to 1.8 min each on 4 vCPUs (Intel Xeon), summing to 7.1 min.", "r²SCAN single point with Berry-phase polarisation, 4 runs (16 atoms, 147 k-points): 29 to 42 s each on 16 vCPUs (Intel Xeon), summing to 2.5 min.", "Together these used 94 vCPU-minutes."]}}